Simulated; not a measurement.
{"formula": "K2MnSnBr6", "space_group": "R-3", "property": "effective masses", "method": {"name": "r²SCAN+U+rVV10 without spin–orbit coupling or phonons, as the bare bands' conductivity masses, averaged over each edge's carriers at 300 K", "program": "The DFT code and BoltzTraP2 26.3.1", "known_error": "We have no test on magnets, whose masses depend strongly on the functional and the U."}, "notes": ["A carrier's mass is the harmonic mean over directions.", "The distance to the next band is the least at one k-point, among the states within 0.1 eV of the edge.", "The masses are averaged over magnetic domains.", "Spin–orbit coupling on its heavy atoms can change the masses markedly.", "The moments are held in their order, which a real crystal may have lost at 300 K. Another order, even of nearly the same energy, can halve or double a heavy mass.", "These masses can depend strongly on the U, and with the same U two codes differed by a quarter in one of our tests. Real carriers in such a crystal may hop as small polarons, which are left out.", "The remaining notes are on the crystal's structure and ground state.", "In our tests on five chlorides and bromides, the gap in r²SCAN with a U was up to 1.5 eV too narrow.", "r²SCAN+U+rVV10 can choose the wrong magnetic order, or give one to a crystal that really has none."], "structure": {"cell": {"a": 7.815, "c": 18.385}, "sites": [["K", "6c", 0, 0, 0.2307], ["Mn", "3a", 0, 0, 0], ["Sn", "3b", 0, 0, 0.5], ["Br", "18f", 0.0218, 0.4224, 0.7488]], "relaxed_in": "r²SCAN+U+rVV10 (U = 1.7 eV on Mn)", "starting_structure": "a calculated one from the Alexandria database"}, "values": {"electron_mass_mₑ": 0.86, "electron_masses_by_direction_mₑ": {"in the ab plane": 0.87, "along c": 0.86}, "electron_density_of_states_mass_mₑ": 1.5, "effective_density_of_conduction_states_at_300_K_per_cm3": 4.4e+19, "distance_to_the_next_conduction_band_of_its_spin_eV": 0.23, "hole_mass_mₑ": 1.7, "hole_masses_by_direction_mₑ": {"in the ab plane": 1.7, "along c": 1.6}, "hole_density_of_states_mass_mₑ": 2.4, "effective_density_of_valence_states_at_300_K_per_cm3": 9.2e+19, "distance_to_the_next_valence_band_of_its_spin_eV": 0.24}, "ground_state": {"method": "r²SCAN+U+rVV10", "program": "dft", "energy_above_hull_meV_per_atom": 45, "magnetic_order": "antiferromagnetic"}, "notes_on_the_results": {"notes": ["The magnetic cell is twice as large as the crystal's primitive cell. That folds the bands, so the next band can be the same one, brought from another wavevector."]}, "run_times": {"this_property": ["r²SCAN+U+rVV10 single point with band energies, 6 runs (20 atoms, 64 k-points, spin-polarised): from 27 s (bands at 27 k-points) to 3.0 min (bands at 320 k-points) on 16 vCPUs, summing to 10 min.", "BoltzTraP2, band interpolation and Boltzmann transport (20 atoms, 12 bands, 601 irreducible k-points): 26 s on 4 vCPUs (AMD EPYC).", "Together these used 2.7 vCPU-hours."]}}